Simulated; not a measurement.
{"material": "amorphous SiO₂/largely crystalline HfO₂ with an oxide layer of Ce, at 10.9×10¹⁴ cations/cm²", "family": "thinner and thicker dipole layers between amorphous silica and largely crystalline hafnia", "design": {"dopant": "Ce", "codopant": null, "share": 50, "cations": 12}, "added_cations_1e14_per_cm2": {"Ce": 10.88}, "method": "Learned potentials made this structure. NEP89 quenched the two films, and PET-MAD relaxed them, and then, with every mass set to 25 u, melted the middle of the stack at 5000 K, held it at 3200 K for 4.5 ps, cooled it to 1400 K in 9 ps and then to 100 K, and relaxed it. r²SCAN at 500 eV (PAW, Γ point, dipole correction) then relaxed it for up to 12 steps, towards 0.12 eV/Å. Atoms tagged 0 stayed where the potentials put them, and those tagged 2 moved as one body. The undoped stacks' and crystalline oxides' values were calculated beforehand in the DFT code, with the same PAW files. A threshold shift is the vacuum step of a blank, which is the same stack with a layer of HfO₂, less this stack's. The blank's layer has as many cations as this one. What HSE06 adds to the blank is taken from a blank with eight. No cell was tested for whether bonds still join the silica to the hafnia.", "check_against_measurements": "At this dose the method failed its check. With La, Al and Y, mean shifts from the blank were 0.37 V off, where predicting no shift gives 0.29, though the three came out in the measured order. From the stack with no layer, which wasn't the check's zero, they were 0.20 V off. The measured values were interpolated or scaled from other doses, and the other elements and quantities are unchecked at this one. No measured shift was compared for Ce.", "limits": "There is no silicon channel, gate metal or fixed charge, and the layer was put at the interface by hand. The potentials have no explicit long-range electrostatics. PET-MAD's energies favour large dipoles more than r²SCAN's do, so it probably exaggerates differences between layers. The slab's free faces can set its gap. The melt's height is fixed by an assumed volume for each oxide, which the added thickness mostly repeats.", "note": "This is one small glass. Its step scatters from glass to glass by 0.6 to 1.2 V, depending on the layer, so only the mean of many is a prediction. A state's shares are as the DFT code divides it among the atoms, and another division would give other shares.", "zero_of_the_shifts": "The blank only adds HfO₂ to HfO₂, which should shift nothing, yet its vacuum step lies 0.41 ± 0.05 V from that of the stack with no layer, for an unknown cause. So the zero of these shifts is unsure by about that much, and those from the blank were mostly more negative than the measured ones.", "threshold_shift_of_all_cells_V": {"mean": -0.742, "standard_error": 0.063, "cells": 125, "mean_from_the_stack_with_no_layer": -0.341}, "r2SCAN": {"vacuum_step_hafnia_less_silica_eV": -1.302, "slab_gap_eV": 1.236, "highest_filled_state_shares": {"O": 0.92, "Si": 0.0, "Hf": 0.03, "Ce": 0.05}, "lowest_empty_state_shares": {"O": 0.04, "Si": 0.0, "Hf": 0.0, "Ce": 0.96}, "threshold_shift_V": -0.151, "largest_force_left_eV_per_angstrom": 0.493, "dopants": {"Ce": {"effective_coordination_number": 5.47, "oxygen_bond_angstrom": 2.256, "share_of_its_oxygens_on_Si": 0.46, "share_of_its_oxygens_on_Hf": 0.46}}, "Si_O_Si_bridges": 39, "oxygens_on_one_Si": 19, "O_O_bonds": 0}, "structure_from_the_learned_potentials": {"cell_angstrom": [10.5, 10.5, 31.0], "elements": "O Si O Si O O Si Si O Si O Si O O O O Si O O O O Si Si O O O Si O O O O O Si O O O O Si O O O O Si O O Si Si Si O O O Si O O Si O O O O O O Si Si O O O O O Si Si Si Si O O O O O Hf O Hf O Hf O O O O Hf O O O Hf O O O Hf Hf O O O O O Hf O O O Hf O O O O O Hf Hf Hf Hf Hf Hf O O Hf O O O O Hf Hf O Hf O O Hf O Hf O O O O Hf Hf Hf O O O O O O Ce O O O O O Ce O Ce Ce O Ce Ce O O Ce O O O O O Ce Ce O O O Ce O Ce O O O O Ce", "tags": "110001111000001110101000011001101010100010010100000011001001111111111100121211121111221212211211111221221222122112122122212212122222111122121211111111111111111111111111111111111111", "positions_angstrom": [[0.903, 2.637, 14.313], [6.88, 10.255, 13.079], [5.775, 4.204, 5.556], [0.482, 7.724, 6.199], [7.397, 4.171, 7.566], [2.69, 3.413, 9.892], [5.818, 0.98, 10.283], [2.484, 2.959, 14.093], [6.496, 8.71, 12.808], [7.151, 4.893, 6.119], [1.87, 5.605, 8.435], [2.647, 4.184, 8.445], [4.549, 8.046, 6.457], [10.038, 4.964, 7.431], [6.807, 2.353, 9.641], [6.018, 5.975, 11.039], [5.848, 7.097, 9.902], [0.224, 9.252, 5.655], [7.343, 7.791, 9.882], [6.677, 8.81, 7.57], [5.39, 4.165, 15.485], [1.114, 0.074, 6.108], [10.056, 5.0, 5.8], [2.691, 8.866, 8.36], [0.391, 0.531, 7.476], [2.359, 9.505, 10.85], [3.637, 3.289, 11.225], [0.072, 7.45, 7.775], [1.223, 1.496, 5.326], [10.143, 6.071, 9.916], [3.565, 9.674, 13.208], [8.544, 4.627, 5.295], [3.548, 9.297, 9.744], [0.797, 4.043, 5.319], [2.641, 2.73, 12.416], [3.434, 2.932, 5.61], [6.834, 10.349, 9.596], [5.918, 7.465, 7.088], [4.088, 4.281, 7.71], [10.306, 6.548, 5.317], [1.633, 8.032, 13.016], [8.363, 1.619, 7.661], [0.286, 5.98, 8.455], [7.67, 2.399, 13.99], [2.669, 10.062, 6.161], [5.204, 5.36, 12.34], [9.507, 0.617, 8.283], [7.537, 9.067, 8.916], [5.611, 6.534, 8.38], [2.092, 7.518, 6.147], [8.942, 9.605, 8.388], [4.738, 3.371, 6.513], [8.422, 5.651, 15.223], [9.883, 1.093, 9.763], [7.131, 2.637, 8.05], [1.788, 3.089, 7.573], [9.511, 2.429, 16.158], [5.706, 2.26, 7.284], [6.842, 6.506, 6.151], [5.22, 6.45, 13.493], [4.404, 0.188, 9.73], [2.157, 9.465, 12.496], [0.497, 6.961, 13.374], [4.588, 8.1, 10.168], [4.813, 2.264, 10.973], [3.664, 3.316, 17.9], [9.343, 7.999, 17.802], [1.058, 0.146, 12.767], [10.112, 5.157, 11.262], [10.246, 1.594, 17.397], [1.808, 2.898, 5.935], [3.081, 8.616, 6.795], [0.532, 5.468, 19.851], [2.113, 8.997, 25.701], [3.759, 7.223, 15.793], [5.614, 8.995, 25.697], [5.584, 5.412, 22.043], [0.539, 6.57, 21.584], [7.827, 8.353, 20.689], [3.864, 2.598, 25.263], [6.486, 3.067, 21.14], [3.845, 1.017, 21.04], [10.474, 7.944, 20.147], [2.541, 1.0, 19.394], [3.866, 4.067, 23.872], [7.366, 4.066, 23.881], [6.988, 1.047, 18.087], [2.122, 6.554, 25.645], [3.875, 2.96, 20.735], [0.363, 4.07, 23.884], [7.363, 2.593, 25.268], [2.121, 5.387, 22.081], [5.684, 0.211, 21.888], [9.113, 6.553, 25.652], [0.476, 6.843, 18.286], [0.256, 1.242, 21.548], [2.09, 0.238, 21.938], [10.443, 3.666, 10.748], [5.856, 1.613, 16.58], [2.117, 3.746, 25.693], [7.368, 1.341, 23.682], [5.964, 9.429, 20.135], [3.872, 6.595, 23.687], [0.356, 1.344, 23.686], [9.058, 0.507, 17.809], [5.616, 5.184, 24.169], [0.361, 9.316, 23.887], [7.367, 6.594, 23.69], [7.502, 2.926, 18.636], [3.862, 9.315, 23.88], [9.112, 3.744, 25.701], [7.479, 1.469, 21.652], [3.839, 6.507, 21.505], [3.865, 7.846, 25.274], [1.902, 9.327, 19.956], [0.363, 7.849, 25.281], [9.114, 5.185, 24.177], [5.462, 7.715, 21.118], [5.615, 1.301, 25.633], [7.364, 7.846, 25.277], [3.863, 1.34, 23.681], [6.791, 7.767, 15.451], [7.366, 9.313, 23.883], [5.615, 6.551, 25.647], [9.021, 9.32, 19.317], [0.362, 2.597, 25.271], [5.296, 0.984, 19.235], [5.615, 10.429, 24.164], [0.366, 6.596, 23.695], [9.112, 8.996, 25.705], [2.112, 10.432, 24.17], [5.611, 3.743, 25.694], [7.231, 6.603, 21.523], [9.394, 5.369, 17.701], [1.833, 8.295, 18.306], [9.139, 5.701, 21.95], [2.112, 1.305, 25.638], [9.112, 10.433, 24.171], [5.748, 2.371, 14.772], [2.117, 5.186, 24.171], [3.639, 2.036, 14.766], [9.11, 1.302, 25.644], [9.109, 0.172, 22.169], [7.659, 0.344, 20.026], [3.925, 9.543, 20.163], [6.009, 4.023, 12.826], [7.498, 6.664, 17.163], [9.136, 2.569, 21.257], [0.139, 10.474, 19.951], [8.648, 5.09, 11.987], [9.532, 7.61, 13.15], [5.771, 5.663, 17.73], [4.731, 8.671, 14.697], [1.118, 2.964, 21.085], [7.777, 3.012, 11.963], [7.625, 6.851, 13.601], [6.895, 9.278, 18.32], [2.157, 3.698, 19.511], [9.856, 1.046, 14.345], [3.846, 4.827, 11.659], [8.418, 10.251, 13.619], [10.477, 4.614, 15.806], [0.58, 6.41, 14.89], [0.685, 5.7, 12.339], [1.533, 5.342, 17.306], [1.061, 0.904, 16.771], [0.08, 2.771, 18.484], [9.09, 4.069, 19.701], [3.417, 1.06, 17.265], [5.893, 0.265, 14.256], [3.756, 5.488, 19.808], [4.011, 9.908, 16.47], [0.795, 1.72, 11.098], [2.224, 7.835, 21.363], [3.867, 5.239, 16.363], [6.6, 0.804, 11.812], [7.402, 5.54, 19.827], [2.57, 4.442, 14.697], [9.581, 1.873, 12.362], [5.55, 4.037, 19.57]]}, "structure_after_r2SCAN": {"cell_angstrom": [10.5, 10.5, 31.0], "elements": "O Si O Si O O Si Si O Si O Si O O O O Si O O O O Si Si O O O Si O O O O O Si O O O O Si O O O O Si O O Si Si Si O O O Si O O Si O O O O O O Si Si O O O O O Si Si Si Si O O O O O Hf O Hf O Hf O O O O Hf O O O Hf O O O Hf Hf O O O O O Hf O O O Hf O O O O O Hf Hf Hf Hf Hf Hf O O Hf O O O O Hf Hf O Hf O O Hf O Hf O O O O Hf Hf Hf O O O O O O Ce O O O O O Ce O Ce Ce O Ce Ce O O Ce O O O O O Ce Ce O O O Ce O Ce O O O O Ce", "tags": "110001111000001110101000011001101010100010010100000011001001111111111100121211121111221212211211111221221222122112122122212212122222111122121211111111111111111111111111111111111111", "positions_angstrom": [[0.792, 2.4, 13.948], [6.742, 10.318, 13.046], [5.775, 4.204, 5.556], [0.482, 7.724, 6.199], [7.397, 4.171, 7.566], [2.614, 3.472, 9.914], [5.818, 1.003, 10.238], [2.358, 2.872, 14.046], [6.333, 8.797, 12.728], [7.151, 4.893, 6.119], [1.87, 5.605, 8.435], [2.647, 4.184, 8.445], [4.549, 8.046, 6.457], [10.038, 4.964, 7.431], [6.827, 2.374, 9.639], [5.957, 5.942, 10.984], [5.82, 7.112, 9.895], [0.224, 9.252, 5.655], [7.32, 7.8, 9.895], [6.677, 8.81, 7.57], [5.231, 4.232, 15.362], [1.114, 0.074, 6.108], [10.056, 5.0, 5.8], [2.691, 8.866, 8.36], [0.391, 0.531, 7.476], [2.397, 9.662, 10.806], [3.603, 3.296, 11.204], [0.072, 7.45, 7.775], [1.223, 1.496, 5.326], [10.154, 6.0, 9.93], [3.39, 9.697, 13.291], [8.544, 4.627, 5.295], [3.565, 9.339, 9.705], [0.797, 4.043, 5.319], [2.65, 2.674, 12.385], [3.434, 2.932, 5.61], [6.866, 10.366, 9.604], [5.918, 7.465, 7.088], [4.088, 4.281, 7.71], [10.306, 6.548, 5.317], [1.651, 7.893, 12.629], [8.363, 1.619, 7.661], [0.286, 5.98, 8.455], [7.727, 2.455, 14.051], [2.669, 10.062, 6.161], [5.229, 5.327, 12.326], [9.507, 0.617, 8.283], [7.537, 9.067, 8.916], [5.611, 6.534, 8.38], [2.092, 7.518, 6.147], [8.942, 9.605, 8.388], [4.738, 3.371, 6.513], [8.46, 5.818, 15.151], [9.957, 1.115, 9.739], [7.131, 2.637, 8.05], [1.788, 3.089, 7.573], [9.774, 2.676, 16.225], [5.706, 2.26, 7.284], [6.842, 6.506, 6.151], [5.293, 6.419, 13.471], [4.446, 0.204, 9.625], [2.101, 9.426, 12.413], [0.451, 7.034, 13.251], [4.567, 8.123, 10.168], [4.77, 2.284, 10.863], [3.684, 3.476, 17.93], [9.412, 8.121, 17.738], [0.887, -0.028, 12.731], [9.956, 5.164, 11.308], [10.433, 1.754, 17.449], [1.808, 2.898, 5.935], [3.081, 8.616, 6.795], [0.577, 5.473, 19.775], [2.177, 9.056, 25.577], [3.603, 7.247, 15.669], [5.677, 9.054, 25.573], [5.666, 5.517, 21.916], [0.588, 6.613, 21.477], [7.846, 8.545, 20.658], [3.928, 2.656, 25.139], [7.059, 3.394, 20.79], [3.773, 1.177, 21.15], [10.477, 7.993, 20.102], [2.642, 1.141, 19.378], [3.93, 4.126, 23.748], [7.429, 4.125, 23.757], [7.118, 1.144, 17.89], [2.186, 6.613, 25.521], [4.258, 3.022, 20.603], [0.427, 4.129, 23.76], [7.427, 2.652, 25.144], [2.182, 5.395, 21.932], [5.801, 0.444, 21.763], [9.177, 6.612, 25.528], [0.491, 6.928, 18.243], [0.378, 1.299, 21.43], [2.084, 0.101, 21.889], [10.088, 3.586, 10.951], [5.944, 1.739, 16.429], [2.181, 3.805, 25.569], [7.431, 1.4, 23.557], [6.016, 9.637, 20.04], [3.936, 6.654, 23.563], [0.42, 1.403, 23.562], [9.21, 0.63, 17.633], [5.68, 5.243, 24.045], [0.425, 9.374, 23.763], [7.43, 6.652, 23.566], [7.56, 3.079, 18.305], [3.926, 9.374, 23.756], [9.175, 3.803, 25.577], [7.656, 1.66, 21.539], [3.931, 6.598, 21.402], [3.929, 7.905, 25.15], [2.017, 9.392, 19.917], [0.427, 7.908, 25.156], [9.177, 5.244, 24.053], [5.489, 7.805, 20.875], [5.679, 1.36, 25.509], [7.428, 7.904, 25.153], [3.926, 1.399, 23.557], [6.76, 7.881, 15.435], [7.43, 9.372, 23.759], [5.679, 6.61, 25.522], [9.087, 9.429, 19.278], [0.426, 2.656, 25.147], [5.431, 1.019, 18.962], [5.678, 10.488, 24.04], [0.429, 6.655, 23.571], [9.175, 9.056, 25.581], [2.176, 10.492, 24.046], [5.675, 3.802, 25.57], [7.273, 6.733, 21.379], [9.411, 5.499, 17.622], [1.936, 8.28, 18.311], [9.162, 5.784, 21.796], [2.176, 1.364, 25.514], [9.176, 10.492, 24.047], [5.686, 2.482, 14.645], [2.18, 5.245, 24.047], [3.562, 2.073, 14.772], [9.174, 1.361, 25.52], [9.196, 0.258, 22.033], [7.796, 0.573, 19.882], [3.986, 9.759, 20.201], [5.996, 3.938, 12.77], [7.527, 6.768, 17.127], [9.437, 2.715, 21.248], [0.254, 10.529, 19.825], [8.464, 5.213, 11.973], [9.518, 7.715, 12.946], [5.705, 5.783, 17.581], [4.652, 8.778, 14.774], [1.85, 2.651, 21.417], [7.831, 3.02, 11.893], [7.586, 7.052, 13.543], [7.04, 9.396, 18.24], [2.296, 3.792, 19.719], [9.601, 1.097, 14.449], [3.818, 4.806, 11.74], [8.214, 10.202, 13.755], [10.458, 4.848, 15.653], [0.599, 6.717, 14.822], [0.519, 5.593, 12.446], [1.488, 5.476, 17.158], [1.264, 1.112, 16.814], [0.178, 2.767, 18.72], [9.006, 4.166, 19.611], [3.544, 1.204, 17.305], [5.728, 0.396, 14.153], [3.784, 5.537, 19.723], [4.11, 9.955, 16.523], [0.677, 1.66, 11.306], [2.293, 7.848, 21.253], [3.716, 5.297, 16.308], [6.569, 0.879, 11.786], [7.44, 5.813, 19.586], [2.238, 4.335, 14.716], [9.332, 1.592, 12.339], [5.628, 4.156, 19.292]]}, "run_times": ["melt and quench of 2 cells with the learned potential PET-MAD, 64 runs (180 atoms): 2,544 to 5,465 s each on 4 vCPUs (AMD EPYC, Intel Xeon).", "r²SCAN relaxation, 127 runs (180 atoms): 558 to 12,392 s each on 16 vCPUs (AMD EPYC, Intel Xeon).", "HSE06 single point, 4 runs (180 atoms): 775 to 987 s each on 16 vCPUs (AMD EPYC, Intel Xeon)."]}